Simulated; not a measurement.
{"formula": "CsGdSeS", "space_group": "P-6m2", "property": "effective masses", "method": {"name": "r²SCAN+rVV10 without spin–orbit coupling or phonons, as the bare bands' conductivity masses, averaged over each edge's carriers at 300 K", "program": "The DFT code and BoltzTraP2 26.3.1", "known_error": "We have no test on magnets, whose masses depend strongly on the functional."}, "notes": ["A carrier's mass is the harmonic mean over directions.", "The distance to the next band is the least at one k-point, among the states within 0.1 eV of the edge.", "The masses are averaged over magnetic domains.", "Spin–orbit coupling on its heavy atoms can change the masses markedly.", "The moments are held in their order, which a real crystal may have lost at 300 K. Another order, even of nearly the same energy, can halve or double a heavy mass.", "Values are capped at 50 mₑ. A heavier mass is only rough, and the interpolation's noise can make it far too light.", "The remaining notes are on the crystal's structure and ground state.", "The gap in r²SCAN+rVV10 is typically 20 to 30% too narrow, by our tests.", "r²SCAN+rVV10 can choose the wrong magnetic order, or give one to a crystal that really has none."], "values": {"electron_mass_mₑ": 0.57, "electron_masses_by_direction_mₑ": {"in the ab plane": 0.54, "along c": 0.64}, "electron_density_of_states_mass_mₑ": 1.0, "effective_density_of_conduction_states_at_300_K_per_cm3": 2.5e+19, "distance_to_the_next_conduction_band_of_its_spin_eV": 0.0, "hole_mass_mₑ": 1.2, "hole_masses_by_direction_mₑ": {"in the ab plane": 0.79, "along c": "over 50"}, "hole_density_of_states_mass_mₑ": 3.4, "effective_density_of_valence_states_at_300_K_per_cm3": 1.6e+20, "distance_to_the_next_valence_band_of_its_spin_eV": 0.0}, "structure": {"cell": {"a": 4.176, "c": 16.325}, "sites": [["Cs", "1a", 0, 0, 0], ["Cs", "1d", "1/3", "2/3", 0.5], ["Gd", "2i", "2/3", "1/3", 0.2423], ["Se", "2g", 0, 0, 0.3408], ["S", "2h", "1/3", "2/3", 0.1541]], "relaxed_in": "r²SCAN+rVV10", "starting_structure": "a calculated one from the Open Quantum Materials Database"}, "ground_state": {"method": "r²SCAN+rVV10", "program": "dft", "energy_above_hull_meV_per_atom": 4, "magnetic_order": "antiferromagnetic"}, "notes_on_the_results": {"notes": ["Holes: 0.79 mₑ in the ab plane and 190 along c, with a harmonic mean of 1.18. Their density-of-states mass, with all bands and valleys, is 3.45 mₑ. Two bands of one spin meet at the edge, to within 5 meV.", "The magnetic cell is twice as large as the crystal's primitive cell. That folds the bands, so the next band can be the same one, brought from another wavevector."]}, "run_times": {"this_property": ["r²SCAN+rVV10 single point with band energies, 7 runs (16 atoms, 200 k-points, spin-polarised): from 34 s (bands at 1 k-point) to 3.0 min (bands at 320 k-points) on 16 vCPUs (Intel Xeon), summing to 14 min.", "BoltzTraP2, band interpolation and Boltzmann transport (16 atoms, 24 bands, 653 irreducible k-points): 12 s on 4 vCPUs (AMD EPYC).", "Together these used 3.8 vCPU-hours."]}}